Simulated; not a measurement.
{"formula": "Ta3Ru2", "space_group": "P4/mmm", "property": "relaxed structure and formation energy", "method": {"name": "r²SCAN", "program": "our DFT code", "known_error": "On alloys and other crystals with few anions or none in our tests, it missed measured formation enthalpies by 0.05 eV per atom and volumes by 1.5% on average. Its competing phases and elements may have used one too. Put on one zero, their energies agreed within 0.13 meV per atom in nine of ten, but about one magnetic run in fifty ended in another state."}, "notes": ["A learned potential took the relaxation's first steps, and DFT finished it. No distortion of lower symmetry was looked for, except any that an order of spins or orbitals brings, so the crystal may be unstable against one.", "The values with spin–orbit coupling rest on a further run, with no atom moved and the spins started along c. All the others leave it out. In our tests on six compounds, our DFT code and VASP differed by 0.01 eV per atom on average in the coupling's effect on the formation energy.", "The hull is built from a list of measured and predicted phases of these elements, in the same method. Most of those were relaxed by a learned potential and then loosely by DFT, which in a few left the potential's cell as it was.", "In our tests the cohesive energies of 22 transition metals missed by 0.4 eV per atom on average, and a compound carries its elements' errors in proportion.", "The states at the Fermi level are averaged over about 0.1 eV.", "A label such as Ta1 counts that element's sites, in the structure's order.", "The formation energy is relative to bcc Ta and hcp Ru.", "The relaxed crystal is itself among the listed phases, one from the Materials Project.", "The magnetic orders were compared without spin–orbit coupling, which is strong on Ru, and can change which is lowest."], "caution": "Some of these results are doubtful; see the notes after them.", "values": {"formation_energy_eV_per_atom": -0.32, "energy_above_hull_meV_per_atom": 62, "cohesive_energy_eV_per_atom": 7.61, "band_gap_eV": 0.0, "states_at_fermi_level_per_eV_per_atom": 0.8, "unenhanced_sommerfeld_coefficient_mJ_per_K2_per_mol_of_atoms": 1.88, "density_g_per_cm3": 15.29, "volume_Å3_per_atom": 16.18, "magnetic_order": "ferromagnetic", "kind_of_order_is_decided_in_this_method": false, "net_moment_μB_per_formula_unit": 0.64, "formation_energy_with_spin_orbit_eV_per_atom": -0.331, "band_gap_with_spin_orbit_eV": 0.0, "states_at_fermi_level_with_spin_orbit_per_eV_per_atom": 0.8, "dimensions_of_bonding": 3, "is_polar": false, "nearest_neighbours_Å": {"Ta–Ru": 2.73, "Ta–Ta": 2.8}, "neighbours": {"Ta1": "8 Ru at 2.74 Å and 6 Ta (2 at 3.09 and 4 at 3.20 Å)", "Ta2": "12 Ta (8 at 2.80 and 4 at 3.20 Å) and 2 Ru at 3.30 Å", "Ta3": "8 Ru (4 at 2.73 and 4 at 2.74 Å) and 6 Ta (1 at 3.09, 1 at 3.17 and 4 at 3.20 Å)", "Ta4": "4 Ru at 2.80 Å and 10 Ta (4 at 2.80 and 6 at 3.17 to 3.30 Å)", "Ru1": "8 Ta at 2.74 Å and 6 Ru (1 at 3.06, 1 at 3.11 and 4 at 3.20 Å)", "Ru2": "9 Ta (4 at 2.73, 4 at 2.80 and 1 at 3.30 Å) and 5 Ru (1 at 3.06 and 4 at 3.20 Å)"}, "lowest_mixture_of_other_formulas": [{"formula": "TaRu", "space_group": "P2/m", "share_of_atoms": 0.6, "formation_energy_eV_per_atom": -0.429, "structure_is_from": "our own calculations"}, {"formula": "Ta3Ru", "space_group": "P4/mmm", "share_of_atoms": 0.4, "formation_energy_eV_per_atom": -0.313, "structure_is_from": "Alexandria"}], "energy_above_that_mixture_meV_per_atom": 62}, "structure": {"cell": {"a": 3.198, "c": 15.823}, "sites": [["Ta", "1a", 0, 0, 0], ["Ta", "1d", 0.5, 0.5, 0.5], ["Ta", "2g", 0, 0, 0.1955], ["Ta", "2g", 0, 0, 0.3957], ["Ru", "2h", 0.5, 0.5, 0.0981], ["Ru", "2h", 0.5, 0.5, 0.2916]], "relaxed_in": "r²SCAN", "before_relaxation": {"source": "a calculated one from the Materials Project", "space_group": "P4/mmm", "cell": {"a": 3.202, "c": 15.827}, "sites": [["Ta", "1a", 0, 0, 0], ["Ta", "1d", 0.5, 0.5, 0.5], ["Ta", "2g", 0, 0, 0.1948], ["Ta", "2g", 0, 0, 0.3954], ["Ru", "2h", 0.5, 0.5, 0.0978], ["Ru", "2h", 0.5, 0.5, 0.291]]}}, "notes_on_the_results": {"notes": ["Learned potentials relaxed some other structures of this formula and put them higher, and DFT didn't calculate them, so one may still be lower. The nearest is in space group Cmm2, and is estimated to lie about 15 meV per atom higher.", "The magnetic order is undecided, since the lowest states are too close to rank with confidence. DFT often gives a metal weak moments that the real one lacks, so this one's may not be real."]}, "run_times": {"relaxation_and_ground_state": ["The learned potential PET-MAD, first guess at the structure, which DFT may not use (10 atoms): 9 s on 4 vCPUs (AMD EPYC).", "Our DFT code, r²SCAN single point, 6 runs (10 atoms): from 9 s (50 k-points, spin-polarised) to 34 s (512 k-points, spin-polarised) on 4 vCPUs (AMD EPYC), summing to 2.1 min.", "Our DFT code, r²SCAN single point, 6 runs (spin-polarised): from 13 s (20 atoms, 144 k-points, light settings) to 62 s (40 atoms, 108 k-points, light settings) on 16 vCPUs (AMD EPYC), summing to 2.7 min.", "Our DFT code, r²SCAN relaxation (10 atoms, 256 k-points, spin-polarised, 5 steps): 15 s on 16 vCPUs (AMD EPYC).", "Our DFT code, r²SCAN single point, 6 runs (20 atoms, 144 k-points, spin-polarised, light settings): 27 to 71 s each on 16 vCPUs (AMD EPYC), summing to 4.1 min.", "Our DFT code, r²SCAN single point with band energies (10 atoms, 512 k-points, bands at 162 k-points, spin-polarised): 23 s on 16 vCPUs (AMD EPYC).", "Our DFT code, r²SCAN single point with density of states (10 atoms, 162 k-points, 1,296-point k-mesh for the density of states, spin-polarised): 13 s on 16 vCPUs (AMD EPYC).", "Our DFT code, r²SCAN+SOC single point with density of states (10 atoms, 162 k-points, 1,296-point k-mesh for the density of states): 2.1 min on 16 vCPUs (AMD EPYC).", "Together these used 2.8 vCPU-hours."]}}